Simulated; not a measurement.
{"formula": "NaMnICl2", "space_group": "P2_1/m", "property": "magnetic ground state among collinear orders", "method": {"name": "r²SCAN+U+rVV10 (U = 1.7 eV on Mn)", "program": "dft", "known_error": "On oxides and halides with a U in our tests, it told rightly whether a magnet has a net moment or is an antiferromagnet in 158 of 184, missed measured ordered moments by 0.3 μB on average, and gave an order to 10 of 11 that really have none. Its competing phases and elements may have used any of our builds. Put on one zero, their energies agreed within 0.13 meV per atom in nine of ten, but about one magnetic run in fifty ended in another state."}, "notes": ["The moments are spins alone, and a site's is that within a sphere whose radius is about 0.4 of its atom's shortest bond.", "A label such as Cl2 counts that element's sites, in the structure's order.", "The values with spin–orbit coupling rest on a further run, with no atom moved and the spins started along c. All the others leave it out.", "In our tests on five chlorides and bromides, the gap in r²SCAN with a U was up to 1.5 eV too narrow.", "With spin–orbit coupling a gap in r²SCAN+U+rVV10 is usually too narrow, so it needn't be nearer the real one than the gap without."], "caution": "Some of these results are doubtful; see the notes after them.", "values": {"magnetic_order": "antiferromagnetic", "kind_of_order_is_decided_in_this_method": true, "net_moment_μB_per_formula_unit": 0.0, "site_moments_μB": {"Mn": [4.39, -4.39], "Cl2": [0.03, -0.03]}, "with_spin_orbit": {"sizes_of_spin_moments_μB": {"Mn": 4.38}}, "without_it_on_the_same_k_points": {"sizes_of_spin_moments_μB": {"Mn": 4.39}}, "list_of_orders": [{"order": "the ground state's order (spins opposed in half of the Mn–Mn pairs at 3.88 Å, half at 7.41 Å and all at 7.54 Å)", "energy_meV_per_magnetic_atom": -10.1}, {"order": "spins opposed in half of the Mn–Mn pairs at 3.88 Å, half at 7.41 Å and none at 7.54 Å", "energy_meV_per_magnetic_atom": -9.9}, {"order": "spins opposed in none of the Mn–Mn pairs at 3.88 Å, none at 7.41 Å and all at 7.54 Å", "energy_meV_per_magnetic_atom": -0.4}, {"order": "spins opposed in none of the Mn–Mn pairs at 3.88 Å, all at 7.41 Å and all at 7.54 Å", "energy_meV_per_magnetic_atom": -0.3}, {"order": "parallel spins", "energy_meV_per_magnetic_atom": 0}, {"order": "spins opposed in all of the Mn–Mn pairs at 3.88 Å, none at 7.41 Å and all at 7.54 Å", "energy_meV_per_magnetic_atom": 2.3}]}, "structure": {"cell": {"a": 7.54, "b": 4.334, "c": 10.208, "beta": 105.75}, "sites": [["Na", "2e", 0.2401, 0.25, 0.4267], ["Mn", "2e", 0.4551, 0.25, 0.8367], ["I", "2e", 0.0939, 0.25, 0.6969], ["Cl", "2e", 0.3882, 0.25, 0.0757], ["Cl", "2e", 0.5781, 0.25, 0.6423]], "relaxed_in": "r²SCAN+U+rVV10 (U = 1.7 eV on Mn)", "starting_structure": "a calculated one from the Alexandria database"}, "ground_state": {"method": "r²SCAN+U+rVV10", "program": "dft", "energy_above_hull_meV_per_atom": 97}, "notes_on_the_results": {"notes": ["By their coarse meshes of k-points, the list's energies can be several meV off.", "Spins are opposed in half of the Mn–Mn pairs at 3.88 Å and in all at 4.33 Å. The spins form (110) layers 1.5 to 2.2 Å apart, two up and two down.", "This is the lowest state found from ten collinear starts. The list's distances and energies, per Mn, are from rougher runs with fewer k-points, on the structure relaxed from parallel spins. With the full k-points, and relaxed only where that promised a gain, this state lies 10.1 meV per Mn below parallel spins. Relaxing this order promised next to no gain, so its structure is the one to which the parallel start relaxed. The list leaves out further states, from −0.2 up."]}}